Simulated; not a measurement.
{"formula": "K4(O2)F6", "space_group": "P-1", "property": "Bader charges", "method": {"name": "r²SCAN, with Bader's analysis of the density", "program": "our DFT code", "known_error": "In our tests on over 100 crystals, our DFT code's and VASP's mean charges of an element differed by 0.01 e in the median, and by about 0.3 e at most, in perchlorates, where our DFT code's match a calculation with all the electrons."}, "notes": ["Sites are numbered by element in the order of the structure's list, and are given only where an element's atoms differ by 0.05 e or more.", "A Bader charge is not an oxidation state: in a salt it's usually smaller, and in an alloy it also counts how the atoms share the space.", "Our own script averages the atoms' charges, and gives any maximum of the density on a bond between two like atoms of a non-metal or metalloid to those atoms."], "caution": "The crystal's structure or ground state is in some doubt; see the notes after the results.", "structure": {"cell": {"a": 5.297, "b": 6.518, "c": 8.037, "alpha": 65.9, "beta": 90.21, "gamma": 68.06}, "sites": [["K", "2i", 0.0512, 0.415, 0.2566], ["K", "2i", 0.3309, 0.8699, 0.9187], ["O", "2i", 0.474, 0.5788, 0.4278], ["F", "2i", 0.1396, 0.1842, 0.0537], ["F", "2i", 0.2554, 0.2698, 0.6138], ["F", "2i", 0.4597, 0.5538, 0.7652]], "relaxed_in": "r²SCAN", "starting_structure": "a calculated one from the Alexandria database"}, "values": {"mean_charges_e": {"K": 0.89, "O": 0.3, "F": -0.69}, "charges_of_unlike_sites_e": {"F1": -0.86, "F2": -0.58, "F3": -0.63}, "mean_basin_volumes_Å3": {"K": 19.6, "O": 10.9, "F": 18.0}}, "ground_state": {"method": "r²SCAN", "program": "our DFT code", "energy_above_hull_meV_per_atom": 72, "magnetic_order": "none"}, "notes_on_the_results": {"notes": ["The basins leave out 10% of the cell, where the density is under 0.001 electrons per bohr³.", "The remaining notes are on the crystal's structure and ground state.", "In r²SCAN, a gap as narrow as this crystal's is often half the real one, or less."]}, "run_times": {"this_property": ["Our DFT code, r²SCAN single point with Bader charges (12 atoms, 192 k-points): 13 s on 16 vCPUs (Intel Xeon)."]}}